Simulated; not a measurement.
{"formula": "YCrAl5", "space_group": "P4/mmm", "property": "electric field gradients and quadrupole couplings", "method": {"name": "r²SCAN", "program": "dft", "known_error": "In our tests on 74 crystals, none a known magnet or with a U, 83 quadrupole couplings lay typically 10% from the measured ones, but small ones can be far off, and in four salts with nearly degenerate d orbitals Fe's Mössbauer splittings were mostly 1.6 to 3 times too large."}, "notes": ["The gradients are for atoms at rest. Vzz is the tensor's principal value of largest size. A coupling is the size of eQVzz/h, for the isotope's tabulated quadrupole moment Q (Stone, IAEA, INDC(NDS)-0833, 2021). A site's number counts its element's sites in the structure's order.", "The gradients are those of the magnetic state, whose order, uneven filling of the orbitals or slight distortion can give a site a gradient or an asymmetry that the structure's symmetry forbids. Where it makes a site's atoms differ, the largest is given. An NQR line leaves out the hyperfine field of that order, which would split it.", "The remaining notes are on the crystal's structure and ground state.", "r²SCAN puts the magnetic metals Cr, Fe and Co too low in energy beside many of their compounds, so one that has been made can seem unstable, most of all where that element is among its competing phases.", "r²SCAN can give a metal moments that are too large, or that the real one lacks, and can choose the wrong order."], "caution": "Some of these results are doubtful; see the notes after them.", "structure": {"cell": {"a": 4.32, "c": 6.968}, "sites": [["Y", "1a", 0, 0, 0], ["Cr", "1b", 0, 0, 0.5], ["Al", "1c", 0.5, 0.5, 0], ["Al", "4i", 0, 0.5, 0.3017]], "relaxed_in": "r²SCAN", "starting_structure": "a calculated one from the Alexandria database"}, "values": {"sites": {"Y": {"Vzz_1e21_V_per_m2": -3.25, "asymmetry": 0.0}, "Cr": {"Vzz_1e21_V_per_m2": -1.32, "asymmetry": 0.0, "isotope": "53Cr", "quadrupole_coupling_size_MHz": 4.77, "highest_NQR_line_MHz": 2.39}, "Al1": {"Vzz_1e21_V_per_m2": 1.73, "asymmetry": 0.0, "Vzz_axis": "along c", "isotope": "27Al", "quadrupole_coupling_size_MHz": 6.13, "highest_NQR_line_MHz": 1.84}, "Al2": {"Vzz_1e21_V_per_m2": 3.56, "asymmetry": 0.57, "Vzz_axis": "at right angles to c", "isotope": "27Al", "quadrupole_coupling_size_MHz": 12.6, "highest_NQR_line_MHz": 3.59}}}, "ground_state": {"method": "r²SCAN", "program": "dft", "energy_above_hull_meV_per_atom": 115, "magnetic_order": "ferromagnetic"}, "notes_on_the_results": {"notes": ["By Löwdin's projections, Al1's p orbital along the axis of Vzz holds 0.64 electrons, and the two across it 0.74 each on average; Al2's p orbital along the axis of Vzz holds 0.56 electrons, and the two across it 0.78 each on average. These counts move charge from anions to cations, so they compare only between sites with like neighbours, and to about 0.03 electron. In our tests such counts followed large changes of a gradient, but not always those of about 10%.", "At Y and Cr, a coarser mesh of k-points may change the gradient by up to a quarter, or by 0.04 × 10²¹ V/m² where it is small."]}, "run_times": {"this_property": ["r²SCAN single point with electric field gradients, 2 runs (7 atoms, spin-polarised): 15 s (1,440 k-points) and 24 s (3,072 k-points) on 16 vCPUs.", "r²SCAN single point (7 atoms, 768 k-points, spin-polarised): 65 s on 4 vCPUs (Intel Xeon).", "Together these used 15 vCPU-minutes."]}}